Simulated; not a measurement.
{"film": "amorphous Ga₂O₃", "defect": "one added H", "method": "Plane-wave PAW DFT in VASP 6.6.1, with the potentials In_d, Ga_d_GW, Zn, O and H, at 450 eV, in a periodic amorphous cell of about 72 metal atoms, made self-consistent at the one k-point (¼, ¼, ¼). Each run begins with a rough one in PBEsol, which in a charged cell gives a BRMIX warning, as it starts from neutral atoms. Every run is a single point at a structure that r²SCAN relaxed in our DFT code, in a cell that a learned potential had quenched. A defect's structure is a minimum from a search about one site. It needn't be the lowest there, nor its charge the stable one. The cell has one defect for about 100 O, and a uniform background cancels any charge. Its O are matched to the perfect film's by the least movement, which also names any vacant site, and a distance from the defect is from the nearest of that site and its H. r²SCAN and LAK are meta-GGAs, and HSE06 is a screened hybrid. A shift is a core electron's binding energy, as XPS sees it, less its element's mean in the perfect cell. An initial-state shift has no hole, and is that of the depth of r²SCAN's 1s level, for the metals too. A shift with the hole comes from the cost in total energy of taking an electron from one atom's O 1s, In 3d, Ga 2p or Zn 2p shell and out of the cell, while the valence electrons relax, without spin, and the atoms and the other core electrons are held. That cost less the 1s level's depth is set against its mean over eight O, or two atoms of that metal, drawn at random from the perfect cell, and the difference is added to the initial-state shift. A defect's cell is aligned with the perfect one on the levels of the half of the atoms that lie furthest from the defect. The atoms described are any hydroxyl's O, the nearest metal to any H on metal and, where electrons are trapped, the nearby metal or pair of metals whose spheres gain most s electrons in r²SCAN. Beside an H, those must also match the metals that hold the electrons in our DFT code. If that leaves no O or no metal, the most changed one is added, which is that within 4 Å whose 1s level the defect moves most, up or down. In, Ga and Zn count as bonded to O within 2.65, 2.35 and 2.5 Å, and to H within 2.45, 2.2 and 2.25, and H to O within 1.3.", "film's_making": "The film is modelled by 8 cubic, periodic and stoichiometric cells of 180 atoms, with no surface and no hydrogen of their own. A learned potential cooled each from a melt, at 10 K/ps from 1,900 to 700 K, at no pressure. r²SCAN relaxed the cells to zero pressure, though a cube keeps a shear stress of about 1 GPa, and aged them: it put a vacancy (neutral, and +2) or a proton at each O, or a hydride beside each metal atom, relaxed, undid that and relaxed again, and kept any form that was over 0.04 eV lower with no O–O or metal–metal bond. A wider search can still find lower ones. A sputtered or ALD film isn't made so, and its structure may differ.", "known_errors": "An initial-state shift can have the wrong sign beside a defect: in our first 450 or so defects, r²SCAN's hole added 0.4 to 1.0 eV at a hydroxyl, and took 0.3 to 1.0 eV from a metal with trapped electrons, 0.2 ± 0.1 from a hydride's metal and 0.1 ± 0.2 from an O beside a vacancy. Beside a charged defect that was alone, with no free carriers, the shifts would be roughly 0.2 eV higher for each positive charge and lower for each negative one, which can be 100% of them, and that isn't added. The few drawn atoms leave the zero of the shifts with a hole unsure by about 0.04 eV, or 8% of a shift of 0.5 eV. In five defects' cells, a cutoff of 600 eV or four k-points moved r²SCAN's shifts by at most 0.01 eV, or 2% of their mean size. Between gases, such shifts were within about 5% of those of PySCF with all electrons, though each metal had only two or three gases. No larger cell was tried, and no second code has repeated a film.", "lab_check": "Against hydroxyls' measured O 1s shifts in eight crystalline hydroxides and oxyhydroxides, r²SCAN's were 14% (0.16 eV) off on average, mostly too small, which passes our bar of 25%. LAK's and HSE06's were 12% off. In amorphous InGaZnO₄, ZnGa₂O₄ and ZnAl₂O₄, seven separations of O 1s from a metal's line, less the same in that metal's own oxide, were 92% (0.23 eV) off in r²SCAN, which misses that bar, though the sources themselves scatter by 0.1 to 0.3 eV. The shifts of metal–metal bonds in GaSe and InSe had the right sign and were 33% too small, but are too few for a test. No shift at a vacancy or a hydride was checked.", "series": "XPS shifts: added H atoms in amorphous Ga₂O₃", "cell": {"name": "cell 4, site 168", "atoms_with_no_defect": "Ga72 O108", "side_Å": 12.82, "film's_density_g/cm³": 5.26}, "charge": "+1", "hydrogen_is": "a hydroxyl", "atoms_within_4_Å_of_the_defect_or_described_below,_by_their_numbers_in_this_cell,_xyz_in_Å": "H 180: 0.00 0.00 0.00; O 113: 0.62 0.48 0.57; O 73: -2.05 0.13 -0.70; Ga 36: 2.09 0.92 -0.54; O 101: 2.28 -0.92 -0.87; Ga 42: -2.37 0.17 1.16; Ga 48: 0.15 2.25 1.40; O 94: 1.14 1.60 -1.98; O 168: 0.32 -2.70 -0.63; Ga 25: -1.55 1.68 -1.62; O 99: -0.75 2.81 -0.26; Ga 68: 1.87 -2.18 0.52; O 166: -1.44 1.37 2.14; O 90: -2.08 -1.64 1.41; O 103: 1.02 -1.80 2.23; Ga 33: -1.36 -2.88 0.11; O 117: 1.77 2.90 0.22; O 167: 1.47 1.55 2.68; Ga 47: 1.37 -0.24 3.18; O 141: -1.02 1.20 -3.29; Ga 32: 0.79 3.36 -1.40; Ga 7: -3.35 -0.88 -1.67; O 173: -2.51 -2.50 -1.53", "about_this_form": ["The film doesn't go back once this defect is undone, so its changes include a lasting rearrangement."], "atoms": [{"line": "O 1s of atom 113", "is": "a hydroxyl's O", "neighbours_(and_how_many_O_each_metal_has)": "Ga at 1.90 Å (5 O), Ga at 2.01 Å (6 O); H at 0.969 Å", "from_the_defect_Å": 0.97, "in_the_perfect_film": "Ga at 1.88 Å (5 O), Ga at 1.92 Å (4 O), Ga at 1.99 Å (6 O)", "moved_from_there_Å": 0.18, "initial-state_shift_in_r²SCAN_eV": 0.69, "of_which_the_change_from_the_perfect_film_eV": 1.01, "shift_with_the_hole_eV": {"r²SCAN": 1.39, "LAK": 1.51, "HSE06": 1.4}}, {"line": "Ga 2p of atom 42", "is": "the most changed metal within 4 Å", "neighbours": "O at 1.81, 1.86, 1.88 and 1.96 Å; nearest metal Ga at 3.17 Å", "from_the_defect_Å": 2.65, "in_the_perfect_film": "O at 1.82, 1.83, 1.87 and 1.92 Å; nearest metal Ga at 2.81 Å", "moved_from_there_Å": 1.05, "initial-state_shift_in_r²SCAN_eV": 0.71, "of_which_the_change_from_the_perfect_film_eV": 0.5, "shift_with_the_hole_eV": {"r²SCAN": 0.73, "LAK": 0.7, "HSE06": 0.77}}], "other_atoms_within_4_Å": {"columns": "the atom (and its neighbours), its distance from the defect in Å, its initial-state shift in r²SCAN, and the change in that from the perfect film, in eV", "rows": ["O 73 (Ga3) 2.16 0.74 0.31", "Ga 36 (5 O) 2.35 0.20 0.09", "O 101 (Ga3) 2.61 -0.08 -0.06", "Ga 48 (6 O) 2.65 -0.23 0.28", "O 94 (Ga3) 2.79 0.18 0.10", "O 168 (Ga3) 2.80 0.01 0.04", "Ga 25 (4 O) 2.80 0.42 0.18", "O 99 (Ga4) 2.91 0.23 0.20", "Ga 68 (5 O) 2.92 0.35 0.04", "O 166 (Ga3) 2.93 0.08 0.44", "O 90 (Ga3) 3.01 0.46 0.08", "O 103 (Ga3) 3.04 0.07 0.04", "Ga 33 (5 O, was 4 O) 3.18 0.16 0.14", "O 117 (Ga4) 3.40 0.36 0.06", "O 167 (Ga3) 3.43 0.20 0.17", "Ga 47 (4 O) 3.47 0.22 -0.04", "O 141 (Ga3) 3.65 0.09 0.06", "Ga 32 (5 O) 3.73 0.32 0.10", "Ga 7 (4 O) 3.84 0.17 0.06", "O 173 (Ga4) 3.86 0.35 -0.06"]}, "initial-state_shifts_in_r²SCAN_of_the_cell's_107_O_other_than_a_hydroxyl's": {"mean_change_from_the_perfect_film_of_the_12_within_4_Å_eV": 0.12, "greatest_eV": {"here": 1.23, "at_the_same_sites_in_the_perfect_film": 0.87}, "number_over_+0.8_eV": {"here": 3, "at_the_same_sites_in_the_perfect_film": 2}}, "rough_addition_to_the_shifts_beside_the_defect_if_it_were_alone,_with_no_background_or_free_carriers,_as_a_point_charge_in_the_film's_calculated_static_permittivity_eV": 0.23, "mean_seconds_for_one_hole_on_16_vCPUs,_with_the_last_two_starting_from_r²SCAN's_orbitals": {"the start in PBEsol": 248, "r²SCAN": 468, "LAK": 442, "HSE06": 2718}, "run_times": ["r²SCAN ground state, with core levels and field gradients, in VASP, 2 runs (180 to 181 atoms): 483 to 1,124 s each on 16 vCPUs (AMD EPYC, Intel Xeon).", "single points with a core hole in r²SCAN, then LAK, then HSE06, in VASP, 2 runs (181 atoms): 2,833 to 4,920 s each on 16 vCPUs (Intel Xeon).", "LAK ground state, with core levels and field gradients, in VASP (181 atoms): 501 s on 16 vCPUs (Intel Xeon).", "HSE06 ground state, with core levels and field gradients, in VASP (181 atoms): 2,793 s on 16 vCPUs (AMD EPYC)."]}